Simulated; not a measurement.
{"formula": "C8H13NO3S", "space_group": "P2_1", "property": "spin–orbit splittings at the band edges", "method": {"name": "r²SCAN with spin–orbit coupling", "program": "dft", "known_error": "In our tests on 11 semiconductors with no atom heavier than tellurium, r²SCAN's split-off energies were typically 5% under the measured ones (in Carrier and Wei, arXiv:cond-mat/0403409), while its gaps are usually too narrow, and its spin splittings have had only one test against measurement (Sakano et al., arXiv:1205.3005)."}, "notes": ["The bands, and so the gap, were made self-consistent with spin–orbit coupling, with no atom moved.", "Coordinates of k are in the reciprocal axes of the conventional cell.", "The remaining notes are on the crystal's structure and ground state.", "In a crystal of molecules, the gap in r²SCAN+rVV10 was typically 35 to 45% narrower than by G₀W₀ in our tests."], "values": {"r²SCAN_gap_without_the_coupling_eV": 5.47, "r²SCAN_gap_with_the_coupling_eV": 5.47, "valence_top_at": "zone-boundary point k = (0.5, 0, 0)", "conduction_bottom_at": "Γ", "valence_spin_splitting_meV": 0, "valence_spin_splitting_coefficient_α_eV_Å": "under 0.05", "conduction_spin_splitting_meV": 0, "conduction_spin_splitting_coefficient_α_eV_Å": "under 0.05"}, "structure": {"cell": {"a": 6.084, "b": 8.856, "c": 7.946, "beta": 93.56}, "sites": [["C", "2a", 0.0365, 0, 0.2017], ["C", "2a", 0.035, 0.3698, 0.9196], ["C", "2a", 0.0976, 0.6282, 0.535], ["C", "2a", 0.1587, 0.5404, 0.6953], ["C", "2a", 0.2861, 0.3533, 0.9258], ["C", "2a", 0.3406, 0.6132, 0.8096], ["C", "2a", 0.3554, 0.2973, 0.7551], ["C", "2a", 0.3911, 0.5081, 0.9628], ["H", "2a", 0.0157, 0.8918, 0.9532], ["H", "2a", 0.0424, 0.7638, 0.1236], ["H", "2a", 0.0614, 0.0918, 0.5222], ["H", "2a", 0.0831, 0.1008, 0.1332], ["H", "2a", 0.1034, 0.7496, 0.5512], ["H", "2a", 0.1769, 0.9679, 0.2862], ["H", "2a", 0.2859, 0.7248, 0.8483], ["H", "2a", 0.3056, 0.1802, 0.7314], ["H", "2a", 0.3411, 0.2725, 0.0228], ["H", "2a", 0.3243, 0.5544, 0.0765], ["H", "2a", 0.4311, 0.9959, 0.0109], ["H", "2a", 0.4861, 0.6308, 0.7383], ["H", "2a", 0.4655, 0.8039, 0.2518], ["O", "2a", 0.2465, 0.3273, 0.3192], ["O", "2a", 0.268, 0.5919, 0.4194], ["O", "2a", 0.4123, 0.9252, 0.544], ["N", "2a", 0.2421, 0.396, 0.6271], ["S", "2a", 0.3508, 0.4233, 0.446]], "relaxed_in": "r²SCAN+rVV10", "starting_structure": "a measured one from the Crystallography Open Database"}, "ground_state": {"method": "r²SCAN+rVV10", "program": "dft", "energy_above_hull_meV_per_atom": 196, "magnetic_order": "none"}, "notes_on_the_results": {"notes": ["Without the coupling, neither edge is a threefold level that lies clear of the other bands, so no split-off energy is given.", "Spins at the valence edge: the band's two branches lie within 1 meV of each other. Near the zone-boundary point k = (0.5, 0, 0) they have no splitting that is linear in k, or one with a coefficient under 0.05 eV Å. The fit gives about 0.005, which is too small to be resolved here.", "Spins at the conduction edge: the band's two branches lie within 1 meV of each other. Near Γ they have no splitting that is linear in k, or one with a coefficient under 0.05 eV Å.", "The remaining notes are on the crystal's structure and ground state.", "Its volume ends 5% smaller than in the measured structure from which it began. The calculation leaves out thermal and zero-point expansion."]}, "run_times": {"this_property": ["r²SCAN single point, 2 runs (52 atoms): 7 s (24 k-points) and 23 s (90 k-points) on 16 vCPUs.", "r²SCAN single point with band energies, 2 runs (52 atoms, 24 k-points): 15 s (bands at 25 k-points) and 36 s (bands at 76 k-points) on 16 vCPUs (AMD EPYC).", "r²SCAN+SOC single point with band energies (52 atoms, 24 k-points, with a search for the band edges over many further k-points): 1.7 min on 16 vCPUs (AMD EPYC).", "Together these used 48 vCPU-minutes."]}}